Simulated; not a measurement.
{"formula": "Hf(H2PO4)(PO4)·2H2O", "space_group": "P2_1", "property": "infrared spectrum", "method": {"name": "r²SCAN+rVV10, from the harmonic vibrations at Γ and the Born charges, with the response to a field in r²SCAN", "program": "dft", "known_error": "In our tests of r²SCAN on 200 measured infrared and Raman lines of 41 crystals, half of the frequencies were within 1.6% and nine in ten within 7%, soft ones worst, but no intensity was compared with a measurement."}, "notes": ["By symmetry, the optical modes are 56A + 55B, seen in both Raman and infrared spectra.", "Only a few kinds of bond are examined in naming a mode's motion, so it may also stretch others.", "The lines are at their harmonic, transverse frequencies. Stability away from Γ wasn't calculated. Intensities are areas, averaged over directions and for a mole of the formula as it's written. A relative one has the largest as 100. Brackets give the direction of the field that is absorbed. Only the main shares of the kinetic energy are given.", "Harmonic stretches of bonds to H lie several per cent above the real ones.", "The values leave out spin–orbit coupling.", "The remaining notes are on the crystal's structure and ground state.", "The gap in r²SCAN+rVV10 is typically 20 to 30% too narrow, by our tests."], "caution": "Some of these results are doubtful; see the notes after them.", "structure": {"cell": {"a": 5.355, "b": 6.568, "c": 12.217, "beta": 100.97}, "sites": [["Hf", "2a", 0.1819, -0.0028, 0.3701], ["H", "2a", -0.0567, 0.1453, 0.9717], ["H", "2a", 0.0057, 0.0756, 0.0953], ["H", "2a", 0.1091, 0.4045, 0.1289], ["H", "2a", 0.168, 0.5719, 0.2223], ["H", "2a", 0.3554, 0.074, 0.0399], ["H", "2a", 0.5158, 0.9059, 0.8141], ["P", "2a", 0.2453, 0.4961, 0.4421], ["P", "2a", 0.3802, 0.5879, 0.8069], ["O", "2a", 0.0827, 0.5003, 0.5322], ["O", "2a", 0.1129, 0.5022, 0.7727], ["O", "2a", 0.0661, 0.1637, 0.0418], ["O", "2a", 0.1855, 0.6821, 0.3651], ["O", "2a", 0.186, 0.3077, 0.3689], ["O", "2a", 0.2131, 0.5244, 0.1529], ["O", "2a", 0.3548, 0.8238, 0.7952], ["O", "2a", 0.4655, 0.5287, 0.9324], ["O", "2a", 0.4298, 0.0042, 0.259], ["O", "2a", 0.4733, -0.0029, 0.5027]], "relaxed_in": "r²SCAN+rVV10", "starting_structure": "a calculated one from the Materials Project"}, "values": {"infrared_active_lines": 111, "strongest_line_cm-1": 3081, "its_intensity_km_per_mol": 2302, "total_intensity_km_per_mol": 20440, "highest_polar_longitudinal_frequency_cm-1": 3628, "lines": [{"frequency_cm-1": 48, "symmetry": "A (∥ b)", "relative_intensity": 0, "raman_active": true, "kinetic_energy": "O 72%"}, {"frequency_cm-1": 53, "symmetry": "B (⊥ b)", "relative_intensity": 0, "raman_active": true, "kinetic_energy": "O 89%"}, {"frequency_cm-1": 57, "symmetry": "A (∥ b)", "relative_intensity": 0, "raman_active": true, "kinetic_energy": "O 49%, Hf 37%"}, {"frequency_cm-1": 62, "symmetry": "B (⊥ b)", "relative_intensity": 0, "raman_active": true, "kinetic_energy": "O 70%, P 20%", "motion": "shifts H₂PO₄ groups"}, {"frequency_cm-1": 78, "symmetry": "A (∥ b)", "relative_intensity": 0, "raman_active": true, "kinetic_energy": "O 43%, Hf 41%"}, {"frequency_cm-1": 88, "symmetry": "B (⊥ b)", "relative_intensity": 0, "raman_active": true, "kinetic_energy": "O 55%, Hf 40%"}, {"frequency_cm-1": 89, "symmetry": "A (∥ b)", "relative_intensity": 0, "raman_active": true, "kinetic_energy": "O 85%", "motion": "shifts H₂O groups"}, {"frequency_cm-1": 90, "symmetry": "B (⊥ b)", "relative_intensity": 0, "raman_active": true, "kinetic_energy": "O 75%"}, {"frequency_cm-1": 106, "symmetry": "A (∥ b)", "relative_intensity": 0, "raman_active": true, "kinetic_energy": "O 82%"}, {"frequency_cm-1": 108, "symmetry": "B (⊥ b)", "relative_intensity": 0, "raman_active": true, "kinetic_energy": "O 89%"}, {"frequency_cm-1": 116, "symmetry": "A (∥ b)", "relative_intensity": 0, "raman_active": true, "kinetic_energy": "O 85%"}, {"frequency_cm-1": 116, "symmetry": "B (⊥ b)", "relative_intensity": 1, "raman_active": true, "kinetic_energy": "O 85%"}, {"frequency_cm-1": 125, "symmetry": "A (∥ b)", "relative_intensity": 2, "raman_active": true, "kinetic_energy": "O 66%, P 17%"}, {"frequency_cm-1": 128, "symmetry": "B (⊥ b)", "relative_intensity": 1, "raman_active": true, "kinetic_energy": "O 76%"}, {"frequency_cm-1": 142, "symmetry": "B (⊥ b)", "relative_intensity": 0, "raman_active": true, "kinetic_energy": "O 65%, Hf 17%, P 16%"}, {"frequency_cm-1": 156, "symmetry": "B (⊥ b)", "relative_intensity": 3, "raman_active": true, "kinetic_energy": "O 84%"}, {"frequency_cm-1": 158, "symmetry": "A (∥ b)", "relative_intensity": 0, "raman_active": true, "kinetic_energy": "O 90%"}, {"frequency_cm-1": 159, "symmetry": "B (⊥ b)", "relative_intensity": 0, "raman_active": true, "kinetic_energy": "O 85%"}, {"frequency_cm-1": 161, "symmetry": "A (∥ b)", "relative_intensity": 2, "raman_active": true, "kinetic_energy": "O 72%, H 23%", "motion": "shifts H₂O groups"}, {"frequency_cm-1": 168, "symmetry": "B (⊥ b)", "relative_intensity": 2, "raman_active": true, "kinetic_energy": "O 79%"}, {"frequency_cm-1": 169, "symmetry": "A (∥ b)", "relative_intensity": 0, "raman_active": true, "kinetic_energy": "O 69%, H 16%", "motion": "shifts H₂O groups"}, {"frequency_cm-1": 180, "symmetry": "A (∥ b)", "relative_intensity": 0, "raman_active": true, "kinetic_energy": "O 65%, Hf 30%"}, {"frequency_cm-1": 193, "symmetry": "B (⊥ b)", "relative_intensity": 1, "raman_active": true, "kinetic_energy": "O 87%", "motion": "shifts H₂O groups"}, {"frequency_cm-1": 214, "symmetry": "A (∥ b)", "relative_intensity": 0, "raman_active": true, "kinetic_energy": "O 95%", "motion": "turns PO₄ groups"}, {"frequency_cm-1": 217, "symmetry": "B (⊥ b)", "relative_intensity": 6, "raman_active": true, "kinetic_energy": "O 78%"}, {"frequency_cm-1": 221, "symmetry": "A (∥ b)", "relative_intensity": 0, "raman_active": true, "kinetic_energy": "O 84%"}, {"frequency_cm-1": 226, "symmetry": "A (∥ b)", "relative_intensity": 5, "raman_active": true, "kinetic_energy": "O 74%"}, {"frequency_cm-1": 231, "symmetry": "B (⊥ b)", "relative_intensity": 15, "raman_active": true, "kinetic_energy": "O 63%, Hf 26%"}, {"frequency_cm-1": 233, "symmetry": "A (∥ b)", "relative_intensity": 3, "raman_active": true, "kinetic_energy": "O 75%"}, {"frequency_cm-1": 243, "symmetry": "B (⊥ b)", "relative_intensity": 8, "raman_active": true, "kinetic_energy": "O 71%"}, {"frequency_cm-1": 254, "symmetry": "A (∥ b)", "relative_intensity": 0, "raman_active": true, "kinetic_energy": "O 80%"}, {"frequency_cm-1": 256, "symmetry": "B (⊥ b)", "relative_intensity": 3, "raman_active": true, "kinetic_energy": "O 78%, P 17%"}, {"frequency_cm-1": 263, "symmetry": "A (∥ b)", "relative_intensity": 0, "raman_active": true, "kinetic_energy": "O 67%, Hf 15%"}, {"frequency_cm-1": 285, "symmetry": "A (∥ b)", "relative_intensity": 0, "raman_active": true, "kinetic_energy": "O 70%, Hf 16%"}, {"frequency_cm-1": 296, "symmetry": "B (⊥ b)", "relative_intensity": 6, "raman_active": true, "kinetic_energy": "O 58%, Hf 25%"}, {"frequency_cm-1": 329, "symmetry": "A (∥ b)", "relative_intensity": 20, "raman_active": true, "kinetic_energy": "O 88%"}, {"frequency_cm-1": 329, "symmetry": "B (⊥ b)", "relative_intensity": 0, "raman_active": true, "kinetic_energy": "O 73%, H 22%"}, {"frequency_cm-1": 334, "symmetry": "A (∥ b)", "relative_intensity": 2, "raman_active": true, "kinetic_energy": "O 86%", "motion": "shifts H₂O groups"}, {"frequency_cm-1": 351, "symmetry": "A (∥ b)", "relative_intensity": 2, "raman_active": true, "kinetic_energy": "O 95%", "motion": "bends PO₄ groups"}, {"frequency_cm-1": 353, "symmetry": "B (⊥ b)", "relative_intensity": 0, "raman_active": true, "kinetic_energy": "O 74%, H 21%"}, {"frequency_cm-1": 363, "symmetry": "B (⊥ b)", "relative_intensity": 0, "raman_active": true, "kinetic_energy": "O 83%"}, {"frequency_cm-1": 372, "symmetry": "A (∥ b)", "relative_intensity": 0, "raman_active": true, "kinetic_energy": "O 87%", "motion": "bends H₂PO₄ groups"}, {"frequency_cm-1": 387, "symmetry": "B (⊥ b)", "relative_intensity": 2, "raman_active": true, "kinetic_energy": "O 55%, H 43%"}, {"frequency_cm-1": 399, "symmetry": "B (⊥ b)", "relative_intensity": 0, "raman_active": true, "kinetic_energy": "O 94%"}, {"frequency_cm-1": 403, "symmetry": "A (∥ b)", "relative_intensity": 0, "raman_active": true, "kinetic_energy": "O 84%", "motion": "bends H₂PO₄ groups"}, {"frequency_cm-1": 414, "symmetry": "A (∥ b)", "relative_intensity": 0, "raman_active": true, "kinetic_energy": "O 58%, H 38%"}, {"frequency_cm-1": 415, "symmetry": "B (⊥ b)", "relative_intensity": 0, "raman_active": true, "kinetic_energy": "O 94%"}, {"frequency_cm-1": 425, "symmetry": "B (⊥ b)", "relative_intensity": 2, "raman_active": true, "kinetic_energy": "O 95%", "motion": "bends PO₄ groups"}, {"frequency_cm-1": 429, "symmetry": "A (∥ b)", "relative_intensity": 0, "raman_active": true, "kinetic_energy": "O 83%", "motion": "bends PO₄ groups"}, {"frequency_cm-1": 499, "symmetry": "B (⊥ b)", "relative_intensity": 5, "raman_active": true, "kinetic_energy": "O 66%, P 22%", "motion": "bends H₂PO₄ groups"}, {"frequency_cm-1": 508, "symmetry": "A (∥ b)", "relative_intensity": 0, "raman_active": true, "kinetic_energy": "O 74%, P 19%", "motion": "bends H₂PO₄ groups"}, {"frequency_cm-1": 517, "symmetry": "B (⊥ b)", "relative_intensity": 0, "raman_active": true, "kinetic_energy": "O 53%, H 33%", "motion": "bends H₂PO₄ groups"}, {"frequency_cm-1": 521, "symmetry": "A (∥ b)", "relative_intensity": 4, "raman_active": true, "kinetic_energy": "O 69%, P 22%", "motion": "bends H₂PO₄ groups"}, {"frequency_cm-1": 526, "symmetry": "B (⊥ b)", "relative_intensity": 4, "raman_active": true, "kinetic_energy": "H 49%, O 40%"}, {"frequency_cm-1": 531, "symmetry": "A (∥ b)", "relative_intensity": 2, "raman_active": true, "kinetic_energy": "O 51%, P 36%", "motion": "bends PO₄ groups"}, {"frequency_cm-1": 537, "symmetry": "A (∥ b)", "relative_intensity": 0, "raman_active": true, "kinetic_energy": "H 70%, O 21%", "motion": "turns H₂O groups"}, {"frequency_cm-1": 553, "symmetry": "B (⊥ b)", "relative_intensity": 9, "raman_active": true, "kinetic_energy": "O 53%, P 28%, H 17%", "motion": "bends H₂PO₄ groups"}, {"frequency_cm-1": 566, "symmetry": "B (⊥ b)", "relative_intensity": 0, "raman_active": true, "kinetic_energy": "O 64%, P 31%", "motion": "bends PO₄ groups"}, {"frequency_cm-1": 576, "symmetry": "A (∥ b)", "relative_intensity": 0, "raman_active": true, "kinetic_energy": "O 59%, P 27%", "motion": "bends H₂PO₄ groups"}, {"frequency_cm-1": 594, "symmetry": "B (⊥ b)", "relative_intensity": 1, "raman_active": true, "kinetic_energy": "O 57%, P 41%", "motion": "bends PO₄ groups"}, {"frequency_cm-1": 602, "symmetry": "A (∥ b)", "relative_intensity": 0, "raman_active": true, "kinetic_energy": "O 59%, P 37%", "motion": "bends PO₄ groups"}, {"frequency_cm-1": 617, "symmetry": "B (⊥ b)", "relative_intensity": 10, "raman_active": true, "kinetic_energy": "H 61%, O 27%", "motion": "turns H₂O groups"}, {"frequency_cm-1": 637, "symmetry": "A (∥ b)", "relative_intensity": 0, "raman_active": true, "kinetic_energy": "O 64%, P 27%", "motion": "bends PO₄ groups"}, {"frequency_cm-1": 645, "symmetry": "B (⊥ b)", "relative_intensity": 3, "raman_active": true, "kinetic_energy": "O 41%, H 41%, P 19%"}, {"frequency_cm-1": 664, "symmetry": "A (∥ b)", "relative_intensity": 0, "raman_active": true, "kinetic_energy": "H 90%", "motion": "turns H₂O groups"}, {"frequency_cm-1": 684, "symmetry": "B (⊥ b)", "relative_intensity": 2, "raman_active": true, "kinetic_energy": "H 77%, O 18%"}, {"frequency_cm-1": 713, "symmetry": "A (∥ b)", "relative_intensity": 4, "raman_active": true, "kinetic_energy": "H 92%", "motion": "turns H₂O groups"}, {"frequency_cm-1": 718, "symmetry": "A (∥ b)", "relative_intensity": 4, "raman_active": true, "kinetic_energy": "H 87%", "motion": "turns H₂O groups"}, {"frequency_cm-1": 725, "symmetry": "B (⊥ b)", "relative_intensity": 11, "raman_active": true, "kinetic_energy": "H 90%", "motion": "turns H₂O groups"}, {"frequency_cm-1": 875, "symmetry": "A (∥ b)", "relative_intensity": 3, "raman_active": true, "kinetic_energy": "H 95%"}, {"frequency_cm-1": 881, "symmetry": "B (⊥ b)", "relative_intensity": 1, "raman_active": true, "kinetic_energy": "H 94%", "motion": "bends H₂PO₄ groups"}, {"frequency_cm-1": 912, "symmetry": "A (∥ b)", "relative_intensity": 5, "raman_active": true, "kinetic_energy": "H 91%", "motion": "turns H₂O groups"}, {"frequency_cm-1": 927, "symmetry": "B (⊥ b)", "relative_intensity": 7, "raman_active": true, "kinetic_energy": "O 77%", "motion": "stretches P–O symmetrically"}, {"frequency_cm-1": 929, "symmetry": "A (∥ b)", "relative_intensity": 0, "raman_active": true, "kinetic_energy": "O 64%, H 24%", "motion": "stretches P–O symmetrically"}, {"frequency_cm-1": 935, "symmetry": "B (⊥ b)", "relative_intensity": 14, "raman_active": true, "kinetic_energy": "H 84%"}, {"frequency_cm-1": 947, "symmetry": "A (∥ b)", "relative_intensity": 0, "raman_active": true, "kinetic_energy": "H 67%, O 31%"}, {"frequency_cm-1": 990, "symmetry": "B (⊥ b)", "relative_intensity": 4, "raman_active": true, "kinetic_energy": "H 82%", "motion": "turns H₂O groups"}, {"frequency_cm-1": 1015, "symmetry": "A (∥ b)", "relative_intensity": 71, "raman_active": true, "kinetic_energy": "O 60%, P 39%", "motion": "stretches P–O antisymmetrically"}, {"frequency_cm-1": 1018, "symmetry": "B (⊥ b)", "relative_intensity": 14, "raman_active": true, "kinetic_energy": "O 51%, P 38%", "motion": "stretches P–O antisymmetrically"}, {"frequency_cm-1": 1024, "symmetry": "B (⊥ b)", "relative_intensity": 3, "raman_active": true, "kinetic_energy": "O 62%, P 36%", "motion": "stretches P–O antisymmetrically"}, {"frequency_cm-1": 1024, "symmetry": "A (∥ b)", "relative_intensity": 5, "raman_active": true, "kinetic_energy": "O 57%, P 39%", "motion": "stretches P–O antisymmetrically"}, {"frequency_cm-1": 1034, "symmetry": "B (⊥ b)", "relative_intensity": 95, "raman_active": true, "kinetic_energy": "O 65%, P 35%", "motion": "stretches P–O antisymmetrically"}, {"frequency_cm-1": 1037, "symmetry": "A (∥ b)", "relative_intensity": 0, "raman_active": true, "kinetic_energy": "O 64%, P 36%", "motion": "stretches P–O antisymmetrically"}, {"frequency_cm-1": 1062, "symmetry": "A (∥ b)", "relative_intensity": 15, "raman_active": true, "kinetic_energy": "O 62%, P 36%", "motion": "stretches P–O antisymmetrically"}, {"frequency_cm-1": 1072, "symmetry": "B (⊥ b)", "relative_intensity": 20, "raman_active": true, "kinetic_energy": "O 75%, P 22%", "motion": "stretches P–O"}, {"frequency_cm-1": 1078, "symmetry": "B (⊥ b)", "relative_intensity": 11, "raman_active": true, "kinetic_energy": "O 85%", "motion": "stretches P–O"}, {"frequency_cm-1": 1085, "symmetry": "A (∥ b)", "relative_intensity": 0, "raman_active": true, "kinetic_energy": "O 74%, P 23%", "motion": "stretches P–O"}, {"frequency_cm-1": 1095, "symmetry": "A (∥ b)", "relative_intensity": 1, "raman_active": true, "kinetic_energy": "O 78%, P 20%", "motion": "stretches P–O"}, {"frequency_cm-1": 1102, "symmetry": "B (⊥ b)", "relative_intensity": 50, "raman_active": true, "kinetic_energy": "O 62%, P 37%", "motion": "stretches P–O antisymmetrically"}, {"frequency_cm-1": 1146, "symmetry": "A (∥ b)", "relative_intensity": 9, "raman_active": true, "kinetic_energy": "O 70%, P 26%", "motion": "stretches P–O"}, {"frequency_cm-1": 1222, "symmetry": "B (⊥ b)", "relative_intensity": 13, "raman_active": true, "kinetic_energy": "O 65%, P 31%", "motion": "stretches P–O antisymmetrically"}, {"frequency_cm-1": 1236, "symmetry": "A (∥ b)", "relative_intensity": 4, "raman_active": true, "kinetic_energy": "H 92%", "motion": "bends H₂PO₄ groups"}, {"frequency_cm-1": 1264, "symmetry": "B (⊥ b)", "relative_intensity": 3, "raman_active": true, "kinetic_energy": "H 91%", "motion": "bends H₂PO₄ groups"}, {"frequency_cm-1": 1296, "symmetry": "B (⊥ b)", "relative_intensity": 10, "raman_active": true, "kinetic_energy": "H 88%", "motion": "bends H₂PO₄ groups"}, {"frequency_cm-1": 1304, "symmetry": "A (∥ b)", "relative_intensity": 0, "raman_active": true, "kinetic_energy": "H 90%", "motion": "bends H₂PO₄ groups"}, {"frequency_cm-1": 1570, "symmetry": "A (∥ b)", "relative_intensity": 1, "raman_active": true, "kinetic_energy": "H 93%", "motion": "bends H₂O groups"}, {"frequency_cm-1": 1574, "symmetry": "B (⊥ b)", "relative_intensity": 3, "raman_active": true, "kinetic_energy": "H 93%", "motion": "bends H₂O groups"}, {"frequency_cm-1": 1655, "symmetry": "B (⊥ b)", "relative_intensity": 4, "raman_active": true, "kinetic_energy": "H 94%", "motion": "bends H₂O groups"}, {"frequency_cm-1": 1656, "symmetry": "A (∥ b)", "relative_intensity": 0, "raman_active": true, "kinetic_energy": "H 94%", "motion": "bends H₂O groups"}, {"frequency_cm-1": 2933, "symmetry": "A (∥ b)", "relative_intensity": 39, "raman_active": true, "kinetic_energy": "H 93%", "motion": "stretches O–H"}, {"frequency_cm-1": 2936, "symmetry": "B (⊥ b)", "relative_intensity": 64, "raman_active": true, "kinetic_energy": "H 93%", "motion": "stretches O–H"}, {"frequency_cm-1": 3081, "symmetry": "B (⊥ b)", "relative_intensity": 100, "raman_active": true, "kinetic_energy": "H 94%", "motion": "stretches O–H"}, {"frequency_cm-1": 3087, "symmetry": "A (∥ b)", "relative_intensity": 8, "raman_active": true, "kinetic_energy": "H 94%", "motion": "stretches O–H"}, {"frequency_cm-1": 3383, "symmetry": "A (∥ b)", "relative_intensity": 10, "raman_active": true, "kinetic_energy": "H 95%", "motion": "stretches O–H"}, {"frequency_cm-1": 3421, "symmetry": "B (⊥ b)", "relative_intensity": 60, "raman_active": true, "kinetic_energy": "H 95%", "motion": "stretches O–H"}, {"frequency_cm-1": 3534, "symmetry": "B (⊥ b)", "relative_intensity": 11, "raman_active": true, "kinetic_energy": "H 96%", "motion": "stretches O–H symmetrically"}, {"frequency_cm-1": 3548, "symmetry": "A (∥ b)", "relative_intensity": 0, "raman_active": true, "kinetic_energy": "H 96%", "motion": "stretches O–H symmetrically"}, {"frequency_cm-1": 3572, "symmetry": "A (∥ b)", "relative_intensity": 23, "raman_active": true, "kinetic_energy": "H 93%", "motion": "stretches O–H antisymmetrically"}, {"frequency_cm-1": 3574, "symmetry": "B (⊥ b)", "relative_intensity": 8, "raman_active": true, "kinetic_energy": "H 92%", "motion": "stretches O–H antisymmetrically"}, {"frequency_cm-1": 3611, "symmetry": "B (⊥ b)", "relative_intensity": 44, "raman_active": true, "kinetic_energy": "H 94%", "motion": "stretches O–H"}, {"frequency_cm-1": 3617, "symmetry": "A (∥ b)", "relative_intensity": 2, "raman_active": true, "kinetic_energy": "H 94%", "motion": "stretches O–H"}]}, "ground_state": {"method": "r²SCAN+rVV10", "program": "dft", "energy_above_hull_meV_per_atom": 12, "magnetic_order": "none"}, "notes_on_the_results": {"notes": ["The second strongest line, at 1034 cm⁻¹, is 95% as strong as the strongest, so a small error could make them change places.", "The Born charges, as means over directions and each element's atoms, are 5.20 for Hf, 0.63 for H, 3.83 for P and −1.66 for O. A line's dipole needn't follow from the mean Born charges, since their principal values run from 0.26 to 1.60 for H, from 2.76 to 4.57 for P and from −3.84 to −0.62 for O."]}, "run_times": {"this_property": ["r²SCAN+rVV10 finite-difference Γ-point phonons with their ground state (38 atoms, 24 k-points): 18 min on 16 vCPUs (Intel Xeon).", "r²SCAN DFPT permittivity and Born charges with their ground state (38 atoms, 24 k-points, further k-points of its own for the field's response): 56 s on 16 vCPUs (Intel Xeon).", "Together these used 5.0 vCPU-hours."]}}